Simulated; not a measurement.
{"formula": "Cs3Bi2Br9", "space_group": "P-3m1", "property": "point defect", "of": {"defect": "Sn on Bi's site"}, "method": {"name": "r²SCAN+rVV10 supercell at one k-point, searched from several starting structures in PBEsol, corrected for its size, and set against HSE06's band edges", "program": "VASP 6.6.1, with our DFT code for the band edges and the permittivity, and pydefect 0.10.1 for the correction", "known_error": "Twenty donors' levels were 0.15 eV from measured ones on average, but the seven deeper than 0.1 eV were 0.4 off and the worst 1.4, and localised holes were up to 0.8 eV too deep; formation energies were 0.5 eV off for Schottky and Frenkel pairs, nearly all in halides, and a like calculation of neutral oxygen vacancies was 0.8 eV off."}, "notes": ["Only the nearest neighbours are listed, so longer bonds may be left out. In such a compound of Bi, HSE06's gap may be too wide as well as too narrow, and the levels' depths err with it. The edges' error also passes into the formation energies of charged states, and of those with a shallow or localised carrier.", "The remaining notes are on the crystal's structure and ground state.", "Without spin–orbit coupling, the gap in r²SCAN+rVV10 of a compound of Pb, Bi or Po can be far wider than the real one, as it is in PbTe and Bi₂Te₃.", "With spin–orbit coupling a gap in r²SCAN+rVV10 is usually too narrow, so it needn't be nearer the real one than the gap without."], "caution": "Some of these results are doubtful; see the notes after them.", "structure": {"cell": {"a": 7.896, "c": 9.798}, "sites": [["Cs", "1a", 0, 0, 0], ["Cs", "2d", "1/3", "2/3", 0.336], ["Bi", "2d", "1/3", "2/3", 0.8068], ["Br", "3e", 0.5, 0, 0], ["Br", "6i", 0.1638, 0.8362, 0.6593]], "relaxed_in": "r²SCAN+rVV10", "starting_structure": "a measured one from the Crystallography Open Database"}, "values": {"host_band_gap_eV": 3.13, "stable_charges": [1, 0, -1], "transition_levels": [{"charges": "+1/0", "above_valence_band_eV": null, "below_conduction_band_eV": null}, {"charges": "0/-1", "above_valence_band_eV": 1.85, "below_conduction_band_eV": 1.28, "kind": "hole localised at the defect"}], "formation_energy_with_fermi_level_at_valence_band_top_eV": {"+1": -0.81, "0": 0.2, "-1": 2.05}, "formation_energy_with_fermi_level_in_mid_gap_eV": 0.2, "growth_for_these_energies": {"favours_the_defect": "most", "chemical_potentials_from_elements_at_0_K_eV": {"Sn": -0.44, "Bi": -0.36}, "in_equilibrium_with": ["Br₂ gas at 1000 K and 1 bar", "solid Cs₃BiBr₆ from OQMD", "solid CsSn₂Br₅ from the Materials Project"]}, "unpaired_electrons": {"+1": 0, "0": 1, "-1": 0}}, "ground_state": {"method": "r²SCAN+rVV10", "program": "our DFT code", "energy_above_hull_meV_per_atom": 0, "magnetic_order": "none"}, "notes_on_the_results": {"notes": ["Charges from +1 to −1 were calculated, in a supercell of 56 atoms whose images lie 9.8 Å apart. There, at one mean-value k-point, away from Γ, VASP relaxed nine defect structures with PBEsol, and then, with r²SCAN+rVV10, the best at each charge that the defect held. A relaxation stops, often at its first step in the second functional, once it is predicted to gain under 4 meV more in the first or 8 meV in the second, and that gain is counted. One that runs out of steps may have up to 50 meV left. The size correction (after Kumagai and Oba) uses a static permittivity taken as 9.5 to 9.7 by axis. In our DFT code's perturbation theory with r²SCAN a polar vibration is too near zero in frequency to fix the permittivity, and that vibration is taken as real and very soft.", "Aligned by the mean electrostatic potential, HSE06's valence-band top lies 0.24 eV below r²SCAN+rVV10's, and its conduction-band bottom 0.14 eV above r²SCAN+rVV10's, whose gap is 2.75 eV with the supercell's settings. These values leave out spin–orbit coupling, which narrows the ground state's gap by 0.85 eV. Unless it is said below, a deep level stays put while those edges move, so its depth changes by that edge's shift.", "The level (+1/0) isn't settled, since if the localised hole comes out too deep, it comes out too near the valence band. The crossing (+1/−1) doesn't depend on that, and lies 1.43 eV above the valence-band top. At the level (0/−1) the hole is localised on a single Sn (one with 6 Br neighbours). Its energy is taken from the orbital that it empties, in the distorted cell with that orbital filled, since r²SCAN would spread it out, and moves with the valence-band top from r²SCAN to HSE06. In our tests holes that spread this far over their neighbours came out 0.2 to 0.3 eV too deep in a cell of the usual size.", "At a charge of −1, it has 6 Br at 2.75 to 3.05 Å, where Bi had 6 Br at 2.73 to 2.96 Å. At a charge of +1, it has 6 Br at 2.57 to 2.70 Å, where Bi had 6 Br at 2.73 to 2.96 Å. At a charge of 0 the defect has the localised hole. 34% of its orbital is on one Sn, with 30% in all on three Br nearby. The Sn's 6 bonds to Br, of 2.75 to 3.05 Å, shorten by between 0.10 and 0.14 Å.", "The following capture's numbers are only for information, and aren't settled, since the carrier is loosely trapped, and in GaN such a one's emission came out 0.8 eV too low. At a charge of 0 the defect can capture an electron from the conduction-band bottom, which frees 1.28 eV. The atoms then move, by 5.6 amu^½ Å in mass-weighted distance, and give 0.60 eV to phonons, so the emission peaks at 0.68 eV. Of that relaxation, 0.22 eV is the correction for the cell's size, mostly for the ions' polarisation beyond it. The motion and its forces are only those within the cell. By the forces that set off that motion, the phonons' mean energy is 19 meV, and so the Huang–Rhys factor is 31. That makes the band 0.25 eV wide at half its height in the cold, and 0.42 eV at 300 K. The two states' parabolas cross 0.20 eV up, which is the classical barrier to capture without light. Any error in HSE06's gap passes into these energies.", "Whether the perfect crystal traps a hole as deeply isn't known.", "These numbers aren't settled, and are only for information. Counted from the valence-band top, the runs put the level (+1/0) at 1.01 eV.", "Br₂ is taken as no richer than at 1000 K and 1 bar, and all else is at 0 K. With the Fermi level less than 0.81 eV above the valence-band top, or less than 1.08 eV below the conduction-band bottom, its energy is below zero, so it would form until it had pushed the Fermi level back.", "Another form of this crystal is 4 meV per atom lower, so this one may be unstable to a distortion that this supercell can't hold."]}, "run_times": {"this_property": ["Our DFT code, r²SCAN single point, 2 runs (14 atoms): 8 s (18 k-points) and 23 s (100 k-points) on 4 vCPUs (AMD EPYC).", "Our DFT code, r²SCAN single point with band energies (14 atoms, 18 k-points, bands at 45 k-points): 11 s on 16 vCPUs (AMD EPYC).", "Our DFT code, r²SCAN single point with band energies (14 atoms, 18 k-points, bands at 15 k-points): 18 s on 4 vCPUs (AMD EPYC).", "Our DFT code, HSE06 single point with band energies (14 atoms, 18 k-points, bands at 2 k-points): 85 s on 16 vCPUs (Intel Xeon).", "Our DFT code, r²SCAN single point with band energies (14 atoms, 36 k-points, bands at 4 k-points): 14 s on 4 vCPUs (Intel Xeon).", "Our DFT code, r²SCAN DFPT Γ-point phonons, permittivity and Born charges with their ground state (14 atoms, 36 k-points, further k-points of its own for the field's response): 56 s on 16 vCPUs (Intel Xeon).", "pydefect, finite-size charge corrections, 15 runs: 2 to 3 s each on 4 vCPUs (AMD EPYC), summing to 36 s.", "Its runs, timed or not, include those on the perfect crystal, and any on an element, but not those behind its hull of competing phases."]}}